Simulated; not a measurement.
{"formula": "SrSb2S4", "space_group": "P2_1/c", "property": "relaxed structure and formation energy", "method": {"name": "r²SCAN+rVV10", "program": "dft"}, "notes": ["A learned potential took the relaxation's first steps, and DFT finished it. No distortion of lower symmetry was looked for, except any that an order of spins or orbitals brings, so the crystal may be unstable against one.", "The values with spin–orbit coupling rest on a further run, with no atom moved. All the others leave it out.", "The hull is built from a list of measured and predicted phases of these elements, in the same method. Most of those were relaxed by a learned potential and then loosely by DFT, which in a few left the potential's cell as it was.", "A label such as Sr1 counts that element's sites, in the structure's order.", "The formation energy is relative to fcc Sr (ferromagnetic in r²SCAN+rVV10, unlike the real metal; the moments lower that metal by about 8 meV per Sr atom), rhombohedral Sb and orthorhombic S₈.", "Our list of phases has no other structure of this formula, so none was compared.", "The gap in r²SCAN+rVV10 is typically 20 to 30% too narrow, by our tests."], "structure": {"cell": {"a": 8.779, "b": 8.041, "c": 20.27, "beta": 100.05}, "sites": [["Sr", "4e", 0.0096, 0.0387, 0.2944], ["Sr", "4e", 0.4872, 0.5456, 0.1964], ["Sb", "4e", 0.0743, 0.7054, 0.967], ["Sb", "4e", 0.1988, 0.5294, 0.6245], ["Sb", "4e", 0.3559, 0.1496, 0.5023], ["Sb", "4e", 0.349, -0.0019, 0.8843], ["S", "4e", 0.0022, 0.1617, 0.1556], ["S", "4e", 0.1298, 0.5019, 0.0762], ["S", "4e", 0.1581, 0.1438, 0.9719], ["S", "4e", 0.2434, 0.6842, 0.7309], ["S", "4e", 0.2715, 0.5438, 0.9069], ["S", "4e", 0.2675, 0.157, 0.7823], ["S", "4e", 0.4226, 0.16, 0.1567], ["S", "4e", 0.4585, 0.713, 0.5661]], "relaxed_in": "r²SCAN+rVV10", "before_relaxation": {"source": "a guess, made by putting other elements into another crystal's structure, and relaxing or resizing it with learned potentials", "space_group": "P2_1/c", "cell": {"a": 8.84, "b": 8.078, "c": 20.468, "beta": 99.68}, "sites": [["Sr", "4e", 0.0071, 0.038, 0.294], ["Sr", "4e", 0.4918, 0.548, 0.198], ["Sb", "4e", 0.0684, 0.7059, 0.9661], ["Sb", "4e", 0.2002, 0.53, 0.6246], ["Sb", "4e", 0.3529, 0.1443, 0.5003], ["Sb", "4e", 0.3541, 0.0002, 0.8832], ["S", "4e", 0.0081, 0.163, 0.1561], ["S", "4e", 0.1302, 0.5057, 0.0749], ["S", "4e", 0.1598, 0.1429, 0.9754], ["S", "4e", 0.2432, 0.6833, 0.7305], ["S", "4e", 0.2683, 0.5445, 0.9054], ["S", "4e", 0.2696, 0.1536, 0.7815], ["S", "4e", 0.423, 0.1599, 0.1563], ["S", "4e", 0.4618, 0.7197, 0.569]]}}, "values": {"formation_energy_eV_per_atom": -0.966, "energy_above_hull_meV_per_atom": 0, "cohesive_energy_eV_per_atom": 3.8, "band_gap_eV": 1.66, "gap_is_direct": false, "least_direct_gap_eV": 1.76, "density_g_per_cm3": 4.33, "volume_Å3_per_atom": 25.16, "magnetic_order": "none", "formation_energy_with_spin_orbit_eV_per_atom": -0.959, "band_gap_with_spin_orbit_eV": 1.63, "least_direct_gap_with_spin_orbit_eV": 1.72, "dimensions_of_bonding": 3, "is_polar": false, "nearest_neighbours_Å": {"Sb–S": 2.4, "Sr–S": 2.97}, "neighbours": {"Sr1": "8 S at 2.97 to 3.37 Å", "Sr2": "9 S at 3.09 to 3.64 Å", "Sb1": "5 S at 2.49 to 2.84 Å", "Sb2": "4 S (3 at 2.46 to 2.48 and 1 at 3.12 Å) [SbS₃ trigonal pyramid; 1 more S at 3.35 Å]", "Sb3": "4 S (3 at 2.40 to 2.57 and 1 at 2.95 Å) [SbS₄, with angles of 84 to 177°; 1 more S at 3.44 Å]", "Sb4": "5 S (4 at 2.43 to 2.89 and 1 at 3.31 Å) [1 more S at 3.76 Å]", "S1": "3 Sb (1 at 2.47, 1 at 2.68 and 1 at 3.31 Å) and 2 Sr at 2.97 and 3.20 Å", "S2": "3 Sb (1 at 2.49, 1 at 2.73 and 1 at 2.95 Å) and 2 Sr at 3.10 and 3.64 Å", "S3": "3 Sb (1 at 2.40, 1 at 2.84 and 1 at 2.89 Å)", "S4 and S6": "1 Sb at 2.43 to 2.46 Å and 4 Sr at 3.08 to 3.37 Å", "S5 and S7": "2 Sb at 2.48 to 2.63 Å (95 to 103° apart) and 2 Sr at 3.02 to 3.31 Å", "S8": "3 Sb (1 at 2.50, 1 at 2.57 and 1 at 3.12 Å, the nearest two 94° apart) and 1 Sr at 3.25 Å"}, "shortest_distances_of_other_pairs_Å": {"Sb–Sb": 3.5, "Sr–Sb": 3.97}, "lowest_mixture_of_other_formulas": [{"formula": "Sr3Sb4S9", "space_group": "Pna2_1", "share_of_atoms": 0.762, "formation_energy_eV_per_atom": -1.166, "structure_is_from": "the Materials Project"}, {"formula": "Sb2S3", "space_group": "Pnma", "share_of_atoms": 0.238, "formation_energy_eV_per_atom": -0.319, "structure_is_from": "the Materials Project"}], "energy_above_that_mixture_meV_per_atom": -2}, "notes_on_the_results": {"notes": ["Through its 8 S, Sr1 shares faces with 4 Sr and 1 Sb, edges with 2 Sb, and corners with 4 Sr and 8 Sb. Through its 9 S, Sr2 shares faces with 4 Sr, edges with 5 Sb, and corners with 4 Sr and 6 Sb. Through its 4 to 5 S, each Sb shares a face with 0 to 1 Sr, edges with 0 to 3 Sr and 1 to 3 Sb, and corners with 3 to 5 Sr and 1 to 3 Sb (Sb–S–Sb 82 to 170°).", "The relaxed crystal is itself among the listed phases, one built by analogy with a form of BaSb₂S₄.", "No moments survive from a start with parallel spins.", "The band gap is indirect, from the zone-boundary point k = (0.5, 0, 0) to a point near k = (0, 0.4, 0). The least direct gap lies at a point near k = (0.34, 0.17, −0.64). Here k is in the reciprocal axes of the conventional cell."], "on_the_method": {"known_error": "On compounds with a large volume per atom in our tests, it missed measured formation enthalpies by 0.06 eV per atom and volumes by 1.7% on average. Its competing phases and elements may have used any of our builds. Put on one zero, their energies agreed within 0.13 meV per atom in nine of ten, but about one magnetic run in fifty ended in another state."}}, "run_times": {"relaxation_and_ground_state": ["The learned potential PET-MAD, first guess at the structure, which DFT may not use (56 atoms): 13 s on 4 vCPUs (Intel Xeon).", "r²SCAN+rVV10 single point, 3 runs (56 atoms): from 14 s (9 k-points) to 31 s (32 k-points) on 16 vCPUs, summing to 68 s.", "r²SCAN+rVV10 relaxation (56 atoms, 9 k-points, 7 steps): 48 s on 16 vCPUs (AMD EPYC).", "r²SCAN+rVV10 single point with band energies, 4 runs (56 atoms, 9 k-points): from 29 s (bands at 21 k-points) to 2.1 min (bands at 82 k-points) on 16 vCPUs (AMD EPYC), summing to 4.3 min.", "r²SCAN+rVV10+SOC single point with band energies (56 atoms, 9 k-points, bands at 15 k-points): 1.7 min on 16 vCPUs (AMD EPYC).", "Together these used 2.1 vCPU-hours."]}}